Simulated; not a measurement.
{"formula": "Rb2BiHBr6", "space_group": "Cm", "property": "refractive index and optical absorption", "method": {"name": "r²SCAN with spin–orbit coupling, by independent particles, with the shift that would give HSE06's gap without the coupling, and without excitons, local fields or phonons", "program": "dft", "known_error": "In our tests it missed 15 measured gaps of compounds of Tl, Pb or Bi by 0.4 eV on average, mostly too low, and eight refractive indices were 4% too high."}, "notes": ["Each transition is smeared by 0.1 eV, which limits how well an onset is placed.", "The remaining notes are on the crystal's structure and ground state.", "Without spin–orbit coupling, the gap in r²SCAN+rVV10 of a compound of Pb, Bi or Po can be far wider than the real one, as it is in PbTe and Bi₂Te₃.", "With spin–orbit coupling a gap in r²SCAN+rVV10 is usually too narrow, so it needn't be nearer the real one than the gap without."], "structure": {"cell": {"a": 10.452, "b": 11.938, "c": 7.254, "beta": 133.65}, "sites": [["Rb", "4b", 0, 0.2487, 0], ["Bi", "2a", 0.0203, 0, 0.5215], ["H", "2a", 0.7201, 0, 0.8007], ["Br", "2a", 0.1846, 0, 0.3542], ["Br", "2a", 0.3259, 0, 0.0178], ["Br", "2a", 0.66, 0, 0.9527], ["Br", "2a", 0.7805, 0, 0.6196], ["Br", "4b", 0.0004, 0.2391, 0.502]], "relaxed_in": "r²SCAN+rVV10", "starting_structure": "a calculated one from the Alexandria database"}, "values": {"refractive_index_at_long_wavelengths": 2.0, "electronic_permittivity": 4.0, "refractive_index_at_589_nm": 2.12, "refractive_index_at_589_nm_by_polarisation": {"at 61° from a": 2.02, "along b": 2.09, "at 17° from c": 2.23}, "birefringence_at_long_wavelengths": 0.168, "birefringence_at_589_nm": 0.208, "abbe_number": 9.9, "onset_of_direct_absorption_at_1_per_μm_eV": 3.34, "onset_above_band_gap_eV": 0.24, "onset_of_direct_absorption_at_10_per_μm_eV": 3.37, "direct_absorption_at_589_nm_per_μm": 0, "efficiency_of_an_ideal_solar_cell_0.5_μm_thick_by_direct_absorption_percent": 1.9}, "ground_state": {"method": "r²SCAN+rVV10", "program": "dft", "energy_above_hull_meV_per_atom": 23, "magnetic_order": "none"}, "notes_on_the_results": {"notes": ["Every transition is moved up by 0.47 eV, which without the coupling would make the least direct gap 4.06 eV, as in HSE06. The coupling narrows r²SCAN's least direct gap by 0.72 eV, to 2.87 eV, which the shift makes 3.34 eV. It narrows r²SCAN's band gap by 0.81 eV, and the same change turns the 3.90 eV in HSE06 into 3.10 eV.", "All polarisations reach 1 per μm together, at 3.34 eV.", "Up to 10 eV, the mean ε₂, smoothed by 0.1 eV, has 5 peaks, of which the lowest in energy and the most prominent are 4.7 at 3.5 eV, 3.4 at 4.3 eV, 4.2 at 5.4 eV and 3.7 at 8.9 eV.", "Sunlight (AM1.5G) offers 1.4 mA/cm² above the band gap of 3.10 eV, of which a film 500 nm thick on a mirror, with no reflection at its front, absorbs 0.7 by direct transitions. With only the radiative loss of a perfect absorber with that gap, a film's efficiency would be 1.9%.", "Without the coupling, by the same functional and shift, absorption would reach 1 per μm at 4.06 eV, which is 0.16 eV above its band gap of 3.90 eV; the spread between polarisations would be 0.18 eV; the index at 589 nm would be 2.05; the Abbe number would be 15.7; a film's efficiency would be 0.0%."]}, "run_times": {"this_property": ["r²SCAN single point, 2 runs (10 atoms): 12 s (36 k-points) and 29 s (5×5×5 k-mesh) on 4 vCPUs (Intel Xeon).", "r²SCAN single point with band energies (10 atoms, 36 k-points, bands at 88 k-points): 12 s on 16 vCPUs (Intel Xeon).", "r²SCAN single point with band energies, 2 runs (10 atoms, 36 k-points): 24 s (bands at 27 k-points) and 30 s (bands at 36 k-points) on 4 vCPUs (Intel Xeon).", "HSE06 single point with band energies (10 atoms, 16 k-points, bands at 4 k-points): 18 s on 16 vCPUs (Intel Xeon).", "r²SCAN+SOC single point with band energies (10 atoms, 36 k-points, with a search for the band edges over many further k-points): 14 s on 16 vCPUs (Intel Xeon).", "r²SCAN+SOC single point with independent-particle optics (10 atoms, 48 k-points, 1,296-point k-mesh for the optics, 190 bands): 13 min on 16 vCPUs (Intel Xeon).", "r²SCAN single point with independent-particle optics (10 atoms, 48 k-points, 1,296-point k-mesh for the optics, 95 bands): 96 s on 16 vCPUs (Intel Xeon).", "r²SCAN single point with independent-particle optics (10 atoms, 60 k-points, 95 bands, k·p interpolation between the k-points): 86 s on 4 vCPUs (Intel Xeon).", "Together these used 4.3 vCPU-hours."]}}